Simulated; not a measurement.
{"formula": "Hf5CoAs3", "space_group": "Pnma", "property": "magnetic moments under pressure", "method": {"name": "r²SCAN, from cells of slightly less and more volume with the shape and atoms relaxed, at 0 K", "program": "dft", "known_error": "In our tests of r²SCAN on three strongly magnetic metals, the net moment's fall with pressure was within 12% of the measured one in two of them, but three times too small in YFe₂, and in 29 crystals whose d ln m/d ln V was 1 or more, another meta-GGA found no magnetic order in half, and typically differed by a factor of two in the rest."}, "notes": ["The values leave out spin–orbit coupling."], "caution": "The crystal's structure or ground state is in some doubt; see the notes after the results.", "values": {"log_moment_slope_with_log_volume": 19.5, "hydrostatic_bulk_modulus_GPa": 147}, "structure": {"cell": {"a": 17.337, "b": 3.662, "c": 10.414}, "sites": [["Hf", "4c", 0.022, 0.25, 0.12], ["Hf", "4c", 0.1308, 0.25, 0.8157], ["Hf", "4c", 0.2233, 0.25, 0.4845], ["Hf", "4c", 0.3322, 0.25, 0.7581], ["Hf", "4c", 0.4237, 0.25, 0.0568], ["Co", "4c", 0.0922, 0.25, 0.3674], ["As", "4c", 0.282, 0.25, 0.1857], ["As", "4c", 0.3807, 0.25, 0.5093], ["As", "4c", 0.4917, 0.25, 0.8115]], "relaxed_in": "r²SCAN", "starting_structure": "a calculated one from the Materials Project"}, "ground_state": {"method": "r²SCAN", "program": "dft", "energy_above_hull_meV_per_atom": 0, "magnetic_order": "antiferromagnetic", "kind_of_order_is_decided_in_this_method": false}, "notes_on_the_results": {"notes": ["With 2% less and more volume (steps of 0.02 in ln V), and the shape and atoms relaxed, in the same magnetic order, the pressure changes by +3.08 and −2.82 GPa, which is a bulk modulus of 147 GPa. Each 1% of volume changes a by 0.31%, b by 0.32% and c by 0.37%.", "The integral of the spin density's size, which is 0.07 μB per atom, changes by −45.91% when squeezed and by +32.05% when stretched, so d ln m/d ln V is 19.49.", "The remaining notes are on the crystal's structure and ground state.", "The magnetic order is undecided, since the lowest states are too close to rank with confidence. DFT often gives a metal weak moments that the real one lacks, so this one's may not be real."]}, "run_times": {"this_property": ["r²SCAN relaxation in a fixed cell, 8 runs (72 atoms, 105 k-points, spin-polarised): from 14 min (3 steps) to 27 min (5 steps) on 32 vCPUs (Intel Xeon), summing to 2.8 h."]}}